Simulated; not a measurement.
{"formula": "CaSc2O4", "space_group": "Cmcm", "property": "Seebeck coefficient against doping and temperature", "of": {"carriers": "holes"}, "method": {"name": "Boltzmann equation at a constant relaxation time, on HSE06's bands with spin–orbit coupling, as our own script fitted them to its levels and r²SCAN's", "program": "The DFT code and BoltzTraP2 26.3.1", "known_error": "In our only tests with gaps over 1 eV in r²SCAN, on three oxides and TiCoSb, whose gaps reach 2.2 eV, it fell short of all 14 measured coefficients, typically by a third. Our checks add no k-points between the lines that a note describes, so a value can occasionally be off by several times what they show, above all where many bands cross near an edge, as in a supercell."}, "notes": ["Each mass is that of one parabolic band with as many holes and the same conductivity or Seebeck coefficient.", "The values without an axis are for grains of all orientations side by side.", "While one sign of carrier conducts, the coefficient depends on how the relaxation time changes with energy, and not on its length. The second set of values has scattering in proportion to the density of states, which in doped crystals missed measurements by more, nearly always falling short, and sometimes had the wrong sign.", "Doping only moves the Fermi level in the static crystal's bands, which is crude at 10²¹ per cm³. Phonon drag and polarons are left out, and whether the crystal can be so doped or so heated isn't calculated.", "The remaining notes are on the crystal's structure and ground state.", "The gap in r²SCAN is typically 20 to 30% too narrow, by our tests."], "caution": "Some of these results are doubtful; see the notes after them.", "values": {"net_doping_per_cm3": [1e+18, 1e+19, 1e+20, 1e+21], "seebeck_coefficient_microvolt_per_K": {"300 K": [638, 440, 245, 79], "600 K": [722, 524, 327, 146], "900 K": [779, 580, 383, 196]}, "seebeck_coefficient_with_scattering_by_density_of_states_microvolt_per_K": {"300 K": [602, 404, 210, 42], "600 K": [675, 477, 279, 94], "900 K": [722, 524, 326, 136]}, "seebeck_coefficient_by_axis_microvolt_per_K": {"a": {"300 K": [700, 502, 304, 125], "600 K": [799, 601, 403, 214], "900 K": [856, 658, 459, 265]}, "b": {"300 K": [653, 455, 259, 82], "600 K": [729, 531, 334, 148], "900 K": [792, 593, 396, 211]}, "c": {"300 K": [631, 433, 237, 70], "600 K": [708, 510, 313, 128], "900 K": [756, 557, 360, 169]}}, "conductivity_over_relaxation_time_1e18_per_ohm_m_s": {"300 K": [0.016, 0.16, 1.5, 12], "600 K": [0.013, 0.13, 1.2, 11], "900 K": [0.01, 0.1, 1.0, 9.2]}, "conductivity_over_relaxation_time_by_axis_1e18_per_ohm_m_s": {"a": {"300 K": [0.0035, 0.035, 0.37, 4.9], "600 K": [0.0049, 0.049, 0.49, 5.6], "900 K": [0.0058, 0.058, 0.58, 6.2]}, "b": {"300 K": [0.0053, 0.053, 0.53, 4.9], "600 K": [0.0046, 0.046, 0.46, 4.1], "900 K": [0.004, 0.04, 0.39, 3.6]}, "c": {"300 K": [0.038, 0.38, 3.7, 27], "600 K": [0.028, 0.28, 2.8, 22], "900 K": [0.021, 0.21, 2.1, 18]}}, "fermi_level_below_the_valence_band_top_eV": {"300 K": [-0.13, -0.07, -0.01, 0.1], "600 K": [-0.32, -0.2, -0.08, 0.07], "900 K": [-0.53, -0.35, -0.17, 0.03]}, "conductivity_mass_in_electron_masses": {"300 K": [1.8, 1.8, 1.8, 2.3], "600 K": [2.2, 2.2, 2.3, 2.6], "900 K": [2.7, 2.7, 2.8, 3.0]}, "seebeck_mass_in_electron_masses": {"300 K": [3.1, 3.1, 3.0, 2.7], "600 K": [2.9, 2.9, 2.9, 2.9], "900 K": [3.0, 3.0, 3.0, 3.1]}, "highest_power_factor_over_relaxation_time_1e10_W_per_m_K2_s": {"300 K": 11, "600 K": 23, "900 K": 36}, "doping_at_that_power_factor_per_cm3": {"300 K": 3e+20, "600 K": 8e+20, "900 K": 1e+21}, "seebeck_coefficient_at_that_power_factor_microvolt_per_K": {"300 K": 165, "600 K": 159, "900 K": 196}, "gap_of_these_bands_eV": 4.48}, "structure": {"cell": {"a": 3.111, "b": 10.277, "c": 10.363}, "sites": [["Ca", "4c", 0, 0.1121, 0.25], ["Sc", "8f", 0, 0.3663, 0.0724], ["O", "4a", 0, 0, 0], ["O", "4c", 0, 0.4505, 0.25], ["O", "8f", 0, 0.2657, 0.61]], "relaxed_in": "r²SCAN", "starting_structure": "a calculated one from the Alexandria database"}, "ground_state": {"method": "r²SCAN", "program": "dft", "energy_above_hull_meV_per_atom": 16, "magnetic_order": "none"}, "notes_on_the_results": {"notes": ["The bands are r²SCAN's, corrected by a fit to HSE06's own levels at 42 k-points. Near the edges the fit misses a point that is left out of it by about 2 meV, on average.", "The bands have a gap of 4.48 eV, against a gap of 3.31 eV in r²SCAN with spin–orbit coupling.", "Within 0.3 eV of their top, the valence bands have maxima at Γ (one valley) and at Γ (one valley, 0.20 eV lower).", "The sums count the calculated bands' states within 1.2 eV of the band edges, with BoltzTraP2's limit on the Fermi function's argument (fd._FD_XMAX) set to 60. For the second set, our script finds the mean squared velocity at each energy in bins of 0.005 meV, on up to eight randomly shifted k-meshes.", "BoltzTraP2 interpolated the bands from 627 k-points that symmetry leaves distinct, and misses further points near the edges by about 1 meV. The crystal's lattice planes lie up to 10.4 Å apart, so each k-point near a band edge was put on a line of 12 across the zone, at right angles to those planes. As a check, the sums were repeated with lines of half as many, and with a Fourier series that is smoother from one line to the next, each time with other random shifts. That changes the given tables of Seebeck coefficients and conductivities by 2% or less, with a coefficient's size taken as at least 86 μV/K and at most 500.", "The highest power factor is sought among the dopings of 10¹⁷ to 10²¹ per cm³ that give the coefficient the carriers' own sign, and leave the Fermi level within 0.5 eV of the gap. At 900 K it is still rising at one of those limits.", "The remaining notes are on the crystal's structure and ground state.", "The crystal lies 16 meV per atom above another structure of this formula, a measured one (COD 1528585) in space group Pnma."]}, "run_times": {"this_property": ["r²SCAN+SOC single point with band energies, 5 runs (14 atoms, 80 k-points): from 9 s (bands at 11 k-points) to 21 s (bands at 79 k-points) on 16 vCPUs (AMD EPYC), summing to 86 s.", "Gaussian-process model of a hybrid's correction to the bands, 3 runs: 2 to 3 s each on 4 vCPUs (AMD EPYC), summing to 8 s.", "HSE06+SOC single point with band energies, 2 runs (14 atoms, 24 k-points, light settings): 43 s (bands at 13 k-points) and 62 s (bands at 18 k-points) on 16 vCPUs (AMD EPYC).", "r²SCAN+SOC single point with band energies, 3 runs (14 atoms, 80 k-points): from 82 s (bands at 128 k-points) to 2.3 min (bands at 127 k-points) on 16 vCPUs (Intel Xeon), summing to 5.3 min.", "BoltzTraP2, band interpolation and Boltzmann transport, 3 runs (14 atoms, 11 bands): from 15 s to 21 s (both of those: 627 irreducible k-points) on 4 vCPUs (AMD EPYC), summing to 54 s.", "BoltzTraP2, band interpolation and search for valleys (14 atoms, 11 bands, 251 irreducible k-points): 3 s on 4 vCPUs (AMD EPYC).", "Together these used 2.3 vCPU-hours."]}}